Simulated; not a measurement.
{"formula": "YCo2P2", "space_group": "P4/nmm", "property": "orbital make-up of the electronic states", "method": {"name": "r²SCAN, with Löwdin's projections of the states", "program": "our DFT code", "known_error": "In our tests on 61 crystals, our DFT code and VASP agreed within 0.05 eV on a centre and 1 point on a share nine times in ten, but another choice of orbitals often changes a share by 10 to 60% of itself, and typically moves a centre by 0.1 eV, or by 0.3 for an early metal's d and 0.7 for a metal's p."}, "notes": ["Our DFT code projects the states on free atoms' orbitals, made orthogonal by Löwdin's method, and our own script averages over energy, so counts and shares are approximate.", "A shell's centre is the mean energy of the middle 80% of its filled states, over all its element's atoms, and its marks are the means around their 10% and 90% points. Its count includes its share of the bonds, so a formally empty shell has one too.", "Energies are from the Fermi level, and states are counted down to −12 eV, or −17 for Y 4d and P 3p. A shell may have gaps between its marks, so its centre is a mean and needn't be a level. Weight in a distant band can pull a mark far out, and the centre too.", "Densities of states are of both spins, and are converged to about 5%, except beside narrow peaks and in dips. Those at the Fermi level are averaged over about 0.1 eV, so beside a steep edge they take in its tail.", "The rest of the states lies in shells that aren't named, such as most elements' outer s, or in no orbital, as between the atoms. Most metals' empty p shells aren't projected on, so their neighbours' counts and shares take in part of that weight.", "The d shell of Y is wide enough to take in part of the neighbours' states, so its weight in the filled states and at the Fermi level can be too high.", "The remaining notes are on the crystal's structure and ground state.", "r²SCAN puts the magnetic metals Cr, Fe and Co too low in energy beside many of their compounds, so one that has been made can seem unstable, most of all where that element is among its competing phases.", "r²SCAN can give a metal moments that are too large, or that the real one lacks, and can choose the wrong order."], "caution": "The crystal's structure or ground state is in some doubt; see the notes after the results.", "structure": {"origin_choice": 2, "cell": {"a": 3.912, "c": 8.975}, "sites": [["Y", "2c", 0.25, 0.25, 0.2556], ["Co", "2a", 0.75, 0.25, 0], ["Co", "2c", 0.25, 0.25, 0.6132], ["P", "2b", 0.75, 0.25, 0.5], ["P", "2c", 0.25, 0.25, 0.8674]], "relaxed_in": "r²SCAN", "starting_structure": "a calculated one from the Alexandria database"}, "values": {"filled_shells": {"Y 4d": {"electrons_per_atom": 2.3, "centre_eV": null, "lower_mark_eV": null, "upper_mark_eV": -0.5}, "Co 3d": {"electrons_per_atom": 8.0, "centre_eV": -2.06, "lower_mark_eV": -4.7, "upper_mark_eV": -0.7}, "P 3p": {"electrons_per_atom": 3.7, "centre_eV": -4.79, "lower_mark_eV": -7.1, "upper_mark_eV": -1.8}}, "states_at_the_fermi_level_per_eV_per_atom": 0.44, "mean_states_per_eV_per_atom_in_ranges_from_the_fermi_level": {"−1.5 to 0 eV": 0.96, "−0.3 to 0 eV": 0.48, "0 to 0.3 eV": 0.4, "0 to 1.5 eV": 0.36}, "shares_at_the_fermi_level_percent": {"Co 3d": 53, "Y 4d": 20, "P 3p": 18, "the rest": 9}, "states_at_the_fermi_level_per_eV_per_atom_of_its_element": {"Y 4d": 0.43, "Co 3d": 0.58, "P 3p": 0.2}}, "ground_state": {"method": "r²SCAN", "program": "our DFT code", "energy_above_hull_meV_per_atom": 43, "magnetic_order": "ferromagnetic", "kind_of_order_is_decided_in_this_method": false}, "notes_on_the_results": {"notes": ["Part of Y 4d lies far down, among the s bands, which pull its lower mark down to −10.2 eV, and can pull its centre too, which comes out at −3.42 eV, so neither is given as a value.", "Within 1.5 eV of the Fermi level the density of states, per eV and atom and averaged over about 0.1 eV, is highest (1.49) at −1.20 eV. It stays above half of that from −2.43 to −0.48 eV, which reaches beyond those 1.5 eV. Within 1.5 eV of the Fermi level it is lowest (0.21) at +0.95 eV.", "The remaining notes are on the crystal's structure and ground state.", "The crystal lies 43 meV per atom above another structure of this formula, one built by analogy with a form of SmCo₂P₂, in space group I4/mmm.", "The magnetic order is undecided, since the lowest states are too close to rank with confidence."]}, "run_times": {"this_property": ["Our DFT code, r²SCAN single point with density of states (10 atoms, 324 k-points, 2,312-point k-mesh for the density of states, spin-polarised): 37 s on 16 vCPUs (AMD EPYC)."]}}